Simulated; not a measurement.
{"formula": "RbZnInO3", "space_group": "P2_1/m", "property": "band gap", "method": {"name": "HSE06, without phonons or spin–orbit coupling, but for the values that name the coupling", "program": "dft", "known_error": "In our tests on 31 oxides and halides of Zn, Cd, Ga, In, Ge, Sn or Sb, HSE06's gap was nearly always narrower than the measured one, by 0.55 eV on average."}, "notes": ["Coordinates of k are in the reciprocal axes of the conventional cell."], "values": {"band_gap_eV": 2.87, "gap_type": "indirect", "valence_top_at": "zone-boundary point k = (0.5, 0, 0)", "conduction_bottom_at": "Γ", "least_direct_gap_eV": 2.9, "least_direct_gap_at": "Γ", "band_gap_with_spin_orbit_eV": 2.87}, "structure": {"cell": {"a": 6.551, "b": 3.284, "c": 9.726, "beta": 108.94}, "sites": [["Rb", "2e", 0.201, 0.25, 0.1969], ["Zn", "2e", 0.3876, 0.25, 0.8936], ["In", "2e", 0.8139, 0.25, 0.3852], ["O", "2e", 0.4043, 0.25, 0.6952], ["O", "2e", 0.7086, 0.25, 0.0426], ["O", "2e", 0.9585, 0.25, 0.6144]], "relaxed_in": "r²SCAN", "starting_structure": "a calculated one from the Alexandria database"}, "ground_state": {"method": "r²SCAN", "program": "dft", "energy_above_hull_meV_per_atom": 88, "band_gap_eV": 1.81, "magnetic_order": "none"}, "notes_on_the_results": {"notes": ["Spin–orbit coupling doesn't change the gap in r²SCAN on this structure, and so is taken not to change HSE06's."]}, "run_times": {"this_property": ["HSE06 single point with band energies (12 atoms, 48 k-points, bands at 2 k-points): 17 s on 16 vCPUs (Intel Xeon).", "r²SCAN+SOC single point with band energies (12 atoms, 48 k-points, with a search for the band edges over many further k-points): 11 s on 16 vCPUs (Intel Xeon).", "Together these used 7.5 vCPU-minutes.", "Of these, the runs added for a study of the band edges with spin–orbit coupling (methods run: r²SCAN+SOC) used 2.9 vCPU-minutes.", "A calculation may also rest on runs that weren't added for it."]}}